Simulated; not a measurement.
{"material": "monolayer MoSSe (S side down) on AuAl₂(111)", "family": "contacts to monolayer semiconductors", "design": {"channel": "S-down-MoSSe", "contact": "AuAl2", "face": null}, "system": "monolayer MoSSe (S side down) on AuAl₂(111)", "channel": "MoSSe (S side down)", "contact": "AuAl₂", "contact_structure": "fluorite", "contact_face": "(111)", "method": "One unstrained sheet on a slab of the contact, relaxed in r²SCAN+rVV10 by our DFT code, with 0.1 eV of Gaussian smearing, from a structure that the learned potential PET-MAD had chosen and relaxed. The Fermi level and the electrostatic potential are from r²SCAN+rVV10 single points in our DFT code. The work of separation is from r²SCAN+rVV10 single points on the whole and its two parts, in our DFT code. The free sheet's HSE06 band edges, from our DFT code, with corrections for spin–orbit coupling and the k-mesh from r²SCAN+rVV10 in VASP 6.6.1 (our patched build), are placed by the electrostatic potential at the sheet's innermost atoms. The values are the cells' weighted mean. The sheet can shift the work function even of this contact's underside, so that is taken from a single point on each bare slab, with the contact's atoms left in place, in r²SCAN+rVV10 in our DFT code. The change in the vacuum level is counted from that bare underside too, so it includes any change that the sheet makes by moving the contact's top atoms.", "check_against_measurements": {"summary": "Against published spectra of 18 monolayers on clean conductors (such as those of Bruix et al.), hole barriers were 0.20 eV off (root mean square, and 0.64 at worst), and the change from one channel to another 0.13 eV off, while three monolayer transistors' electron barriers (Xing et al. and Liu et al.) were 0.16 to 0.63 eV under the calculated ones. The change from one contact to another is much less sure: in those spectra it was 0.23 eV off, no better than predicting no change (0.20), and in devices, mostly of thicker flakes that were calculated as one sheet, it was 0.34 eV off against 0.42, a gain that rests on one laboratory's series, with only 5 of 14 large calculated changes measured at half their size or more. One more measured contact gave no result, as its relaxation didn't settle. A later comparison, with one spectrum each of MoSSe, WSSe, PtTe₂, phosphorene, arsenene and PbI₂ (such as that of Sakano et al.), was worse: their hole barriers were 0.38 eV off (0.73 for phosphorene), and a change of channel 0.41 eV, against 0.73 for predicting none. Beyond those, only the dichalcogenides of Mo and W, PtSe₂, InSe and GaSe were compared. The other properties, the metallic compounds and most of the other contacts weren't.", "properties": {"electron barrier": {"bar": "missed, with an error of 0.23 eV in a change of contact in spectra, against 0.20 for predicting no change, though it met the bar in devices and, over all the spectra, for a change of channel", "least_change_taken_as_resolved": "0.45 eV"}, "hole barrier": {"bar": "missed, with an error of 0.23 eV in a change of contact in spectra, against 0.20 for predicting no change, though it met the bar in devices and, over all the spectra, for a change of channel", "least_change_taken_as_resolved": "0.45 eV"}}, "failed": {"a barrier's change between two contacts, against spectra": "an error in a change of 0.23 eV, against a bar of 0.40 and 0.20 for predicting no change, though it beat that against devices"}}, "limits": "This is an ideal, clean and static contact to an undoped sheet, unlike a metal that is evaporated straight onto one. The free sheet's edges are moved rigidly, which leaves out the contact's screening of the gap and the mixing of their states. Barriers read from transistors can be far lower. Only pure Fe, Co and Ni have spin, and no charge density wave is looked for, though a contact's free top layer can relax into one. A thin slab's work function and the change in its vacuum level swing with its thickness, and the sheet can settle differently on each slab. Here the two slabs' changes are 0.09 eV apart (2.1% of the work function).", "notes": ["its edges are moved with the potential at its middle, so once carriers enter a band that lies on one side, the barriers can be off by about 0.3 eV"], "definitions": "The electron barrier is the sheet's conduction edge less the Fermi level, and the hole barrier the Fermi level less its valence edge. The spacing is between the two facing planes of atoms. The work of separation parts the two without letting either relax.", "free_sheet": {"structure": "Janus 2H", "lattice_A": [3.237, 3.237], "ionisation_energy_eV": 6.376, "electron_affinity_eV": 4.429}, "values": {"electron_barrier_eV": 0.385, "hole_barrier_eV": 1.562, "work_function_of_slab_underside_eV": 4.342, "vacuum_level_change_on_adding_sheet_eV": -0.233, "rigid_work_of_separation_J_per_m2": 0.739, "spacing_between_outer_planes_A": 2.402}, "cells": [{"contact_thickness": "9 planes", "contact_strains": [0.0099, 0.0099], "area_A2": 63.51, "weight": 0.5, "values": {"electron_barrier_eV": 0.346, "hole_barrier_eV": 1.601, "work_function_of_slab_underside_eV": 4.257, "vacuum_level_change_on_adding_sheet_eV": -0.188, "rigid_work_of_separation_J_per_m2": 0.776, "spacing_between_outer_planes_A": 2.391}, "largest_force_eV_per_A": 0.016, "structure_from_learned_potential": {"cell_A": [[-1.618, 8.409, 0.0], [-6.473, -5.606, 0.0], [0.0, 0.0, 27.851]], "symbols": ["Mo", "S", "Se", "Mo", "S", "Se", "Mo", "S", "Se", "Mo", "S", "Se", "Mo", "S", "Se", "Mo", "S", "Se", "Mo", "S", "Se", "Al", "Al", "Al", "Al", "Au", "Au", "Au", "Au", "Al", "Al", "Al", "Al", "Al", "Al", "Al", "Al", "Au", "Au", "Au", "Au", "Al", "Al", "Al", "Al", "Al", "Al", "Al", "Al", "Au", "Au", "Au", "Au", "Al", "Al", "Al", "Al"], "positions_A": [[-5.656, -2.364, 19.115], [-5.68, -0.516, 17.592], [-5.67, -0.507, 20.819], [-7.278, 0.445, 19.114], [-7.342, 2.341, 17.564], [-7.262, 2.328, 20.786], [-4.046, 0.405, 19.141], [-4.033, 2.237, 17.565], [-4.064, 2.311, 20.786], [-5.659, 3.244, 19.064], [-5.599, 5.157, 17.564], [-5.648, 5.09, 20.785], [-0.832, 0.462, 19.142], [-0.808, 2.337, 17.591], [-0.809, 2.324, 20.82], [-2.424, 3.239, 19.114], [-2.389, 5.101, 17.59], [-2.405, 5.107, 20.818], [-4.006, 6.06, 19.141], [-4.039, 7.915, 17.627], [-4.041, 7.913, 20.851], [-0.818, 4.204, 15.236], [-4.066, 1.482, 15.206], [0.074, -0.033, 15.209], [-3.309, -2.862, 15.206], [-2.433, -0.471, 14.544], [-5.709, -3.297, 14.421], [-3.246, 3.776, 14.418], [-6.441, 0.909, 14.419], [-1.657, 1.863, 13.69], [-4.843, -0.963, 13.691], [-2.421, 6.099, 13.69], [-5.673, 3.267, 13.659], [-6.473, 0.934, 11.86], [-3.237, 3.737, 11.86], [-5.664, -3.27, 11.86], [-2.428, -0.467, 11.86], [-1.618, 1.869, 11.07], [-4.855, -0.934, 11.07], [-2.428, 6.073, 11.07], [-5.664, 3.27, 11.07], [-0.809, 4.204, 10.184], [-4.046, 1.402, 10.184], [0.0, 0.0, 10.184], [-3.237, -2.803, 10.184], [-5.664, 3.27, 8.468], [-2.428, 6.073, 8.468], [-4.855, -0.934, 8.468], [-1.618, 1.869, 8.468], [-0.809, 4.204, 7.566], [-4.046, 1.402, 7.566], [0.0, 0.0, 7.566], [-3.237, -2.803, 7.566], [-6.473, 0.934, 7.0], [-3.237, 3.737, 7.0], [-5.664, -3.27, 7.0], [-2.428, -0.467, 7.0]]}, "structure_after_dft": {"cell_A": [[-1.618, 8.409, 0.0], [-6.473, -5.606, 0.0], [0.0, 0.0, 27.851]], "symbols": ["Mo", "S", "Se", "Mo", "S", "Se", "Mo", "S", "Se", "Mo", "S", "Se", "Mo", "S", "Se", "Mo", "S", "Se", "Mo", "S", "Se", "Al", "Al", "Al", "Al", "Au", "Au", "Au", "Au", "Al", "Al", "Al", "Al", "Al", "Al", "Al", "Al", "Au", "Au", "Au", "Au", "Al", "Al", "Al", "Al", "Al", "Al", "Al", "Al", "Au", "Au", "Au", "Au", "Al", "Al", "Al", "Al"], "positions_A": [[-5.653, -2.36, 19.096], [-5.676, -0.51, 17.564], [-5.672, -0.498, 20.805], [-7.276, 0.454, 19.096], [-7.344, 2.344, 17.534], [-7.264, 2.336, 20.771], [-4.028, 0.41, 19.126], [-4.03, 2.245, 17.535], [-4.063, 2.316, 20.77], [-5.658, 3.25, 19.042], [-5.602, 5.164, 17.535], [-5.646, 5.099, 20.77], [-0.841, 0.456, 19.127], [-0.813, 2.342, 17.565], [-0.806, 2.334, 20.806], [-2.427, 3.247, 19.096], [-2.392, 5.114, 17.563], [-2.404, 5.113, 20.804], [-4.012, 6.082, 19.126], [-4.04, 7.922, 17.601], [-4.04, 7.922, 20.847], [-0.81, 4.199, 15.144], [-4.056, 1.462, 15.172], [0.063, -0.035, 15.173], [-3.294, -2.854, 15.174], [-2.429, -0.475, 14.524], [-5.698, -3.298, 14.404], [-3.241, 3.767, 14.403], [-6.442, 0.91, 14.401], [-1.653, 1.854, 13.725], [-4.834, -0.966, 13.724], [-2.42, 6.098, 13.724], [-5.666, 3.263, 13.701], [-6.473, 0.934, 11.854], [-3.237, 3.737, 11.854], [-5.664, -3.27, 11.854], [-2.428, -0.467, 11.854], [-1.618, 1.869, 11.096], [-4.855, -0.934, 11.096], [-2.428, 6.073, 11.096], [-5.664, 3.27, 11.096], [-0.809, 4.204, 10.238], [-4.046, 1.402, 10.238], [0.0, 0.0, 10.238], [-3.237, -2.803, 10.238], [-5.664, 3.27, 8.453], [-2.428, 6.073, 8.453], [-4.855, -0.934, 8.453], [-1.618, 1.869, 8.453], [-0.809, 4.204, 7.667], [-4.046, 1.402, 7.667], [0.0, 0.0, 7.667], [-3.237, -2.803, 7.667], [-6.473, 0.934, 7.005], [-3.237, 3.737, 7.005], [-5.664, -3.27, 7.005], [-2.428, -0.467, 7.005]]}}, {"contact_thickness": "12 planes", "contact_strains": [0.0099, 0.0099], "area_A2": 63.51, "weight": 0.5, "values": {"electron_barrier_eV": 0.425, "hole_barrier_eV": 1.523, "work_function_of_slab_underside_eV": 4.428, "vacuum_level_change_on_adding_sheet_eV": -0.279, "rigid_work_of_separation_J_per_m2": 0.702, "spacing_between_outer_planes_A": 2.414}, "largest_force_eV_per_A": 0.018, "structure_from_learned_potential": {"cell_A": [[-1.618, 8.409, 0.0], [-6.473, -5.606, 0.0], [0.0, 0.0, 31.31]], "symbols": ["Mo", "S", "Se", "Mo", "S", "Se", "Mo", "S", "Se", "Mo", "S", "Se", "Mo", "S", "Se", "Mo", "S", "Se", "Mo", "S", "Se", "Al", "Al", "Al", "Al", "Au", "Au", "Au", "Au", "Al", "Al", "Al", "Al", "Al", "Al", "Al", "Al", "Au", "Au", "Au", "Au", "Al", "Al", "Al", "Al", "Al", "Al", "Al", "Al", "Au", "Au", "Au", "Au", "Al", "Al", "Al", "Al", "Al", "Al", "Al", "Al", "Au", "Au", "Au", "Au", "Al", "Al", "Al", "Al"], "positions_A": [[-6.464, 4.635, 22.573], [-6.429, 6.496, 21.047], [-6.446, 6.503, 24.276], [-8.046, 7.455, 22.598], [-8.079, 9.312, 21.085], [-8.081, 9.309, 24.31], [-4.844, 7.446, 22.572], [-4.91, 9.343, 21.022], [-4.829, 9.33, 24.244], [-6.491, 10.268, 22.6], [-6.466, 12.142, 21.049], [-6.467, 12.129, 24.278], [-1.613, 7.406, 22.6], [-1.6, 9.239, 21.023], [-1.631, 9.313, 24.244], [-3.226, 10.246, 22.522], [-3.167, 12.159, 21.022], [-3.215, 12.092, 24.243], [-4.842, 13.047, 22.573], [-4.865, 14.896, 21.05], [-4.856, 14.904, 24.277], [-0.88, 4.141, 18.662], [-3.97, 1.365, 18.668], [-0.02, 0.077, 18.665], [-3.246, -2.807, 18.695], [-2.395, -0.497, 17.88], [-5.672, -3.236, 17.877], [-3.28, 3.708, 17.881], [-6.478, 0.927, 18.009], [-1.627, 1.861, 17.12], [-4.848, -0.911, 17.15], [-2.414, 6.041, 17.151], [-5.702, 3.259, 17.151], [-6.473, 0.934, 15.315], [-3.237, 3.737, 15.315], [-5.664, -3.27, 15.315], [-2.428, -0.467, 15.315], [-1.618, 1.869, 14.529], [-4.855, -0.934, 14.529], [-2.428, 6.073, 14.529], [-5.664, 3.27, 14.529], [-0.809, 4.204, 13.647], [-4.046, 1.402, 13.647], [0.0, 0.0, 13.647], [-3.237, -2.803, 13.647], [-5.664, 3.27, 11.919], [-2.428, 6.073, 11.919], [-4.855, -0.934, 11.919], [-1.618, 1.869, 11.919], [-0.809, 4.204, 11.055], [-4.046, 1.402, 11.055], [0.0, 0.0, 11.055], [-3.237, -2.803, 11.055], [-6.473, 0.934, 10.199], [-3.237, 3.737, 10.199], [-5.664, -3.27, 10.199], [-2.428, -0.467, 10.199], [-3.237, -2.803, 8.465], [0.0, 0.0, 8.465], [-4.046, 1.402, 8.465], [-0.809, 4.204, 8.465], [-6.473, 0.934, 7.568], [-3.237, 3.737, 7.568], [-5.664, -3.27, 7.568], [-2.428, -0.467, 7.568], [-5.664, 3.27, 7.0], [-2.428, 6.073, 7.0], [-4.855, -0.934, 7.0], [-1.618, 1.869, 7.0]]}, "structure_after_dft": {"cell_A": [[-1.618, 8.409, 0.0], [-6.473, -5.606, 0.0], [0.0, 0.0, 31.31]], "symbols": ["Mo", "S", "Se", "Mo", "S", "Se", "Mo", "S", "Se", "Mo", "S", "Se", "Mo", "S", "Se", "Mo", "S", "Se", "Mo", "S", "Se", "Al", "Al", "Al", "Al", "Au", "Au", "Au", "Au", "Al", "Al", "Al", "Al", "Al", "Al", "Al", "Al", "Au", "Au", "Au", "Au", "Al", "Al", "Al", "Al", "Al", "Al", "Al", "Al", "Au", "Au", "Au", "Au", "Al", "Al", "Al", "Al", "Al", "Al", "Al", "Al", "Au", "Au", "Au", "Au", "Al", "Al", "Al", "Al"], "positions_A": [[-6.467, 4.646, 22.58], [-6.434, 6.514, 21.048], [-6.445, 6.511, 24.288], [-8.052, 7.48, 22.61], [-8.081, 9.319, 21.086], [-8.082, 9.318, 24.331], [-4.842, 7.456, 22.58], [-4.909, 9.344, 21.016], [-4.831, 9.339, 24.252], [-6.502, 10.262, 22.611], [-6.475, 12.143, 21.05], [-6.467, 12.138, 24.289], [-1.596, 7.411, 22.61], [-1.596, 9.252, 21.016], [-1.631, 9.32, 24.251], [-3.227, 10.254, 22.523], [-3.174, 12.167, 21.016], [-3.214, 12.101, 24.252], [-4.842, 13.052, 22.58], [-4.859, 14.902, 21.048], [-4.856, 14.913, 24.288], [-0.864, 4.157, 18.639], [-3.979, 1.369, 18.638], [-0.006, 0.064, 18.638], [-3.234, -2.804, 18.588], [-2.393, -0.485, 17.851], [-5.666, -3.24, 17.853], [-3.264, 3.714, 17.853], [-6.471, 0.93, 17.96], [-1.616, 1.866, 17.121], [-4.847, -0.908, 17.141], [-2.403, 6.049, 17.142], [-5.691, 3.258, 17.142], [-6.473, 0.934, 15.306], [-3.237, 3.737, 15.306], [-5.664, -3.27, 15.306], [-2.428, -0.467, 15.306], [-1.618, 1.869, 14.508], [-4.855, -0.934, 14.508], [-2.428, 6.073, 14.508], [-5.664, 3.27, 14.508], [-0.809, 4.204, 13.669], [-4.046, 1.402, 13.669], [0.0, 0.0, 13.669], [-3.237, -2.803, 13.669], [-5.664, 3.27, 11.896], [-2.428, 6.073, 11.896], [-4.855, -0.934, 11.896], [-1.618, 1.869, 11.896], [-0.809, 4.204, 11.077], [-4.046, 1.402, 11.077], [0.0, 0.0, 11.077], [-3.237, -2.803, 11.077], [-6.473, 0.934, 10.226], [-3.237, 3.737, 10.226], [-5.664, -3.27, 10.226], [-2.428, -0.467, 10.226], [-3.237, -2.803, 8.457], [0.0, 0.0, 8.457], [-4.046, 1.402, 8.457], [-0.809, 4.204, 8.457], [-6.473, 0.934, 7.64], [-3.237, 3.737, 7.64], [-5.664, -3.27, 7.64], [-2.428, -0.467, 7.64], [-5.664, 3.27, 6.976], [-2.428, 6.073, 6.976], [-4.855, -0.934, 6.976], [-1.618, 1.869, 6.976]]}}], "notes_on_the_results": {"notes": ["the sheet is polar, so its ionisation energy and affinity are those of the side that faces the contact; on the free sheet's far side the vacuum level differs from that side's by −0.74 eV, in r²SCAN+rVV10"]}, "run_times": ["starting structure from the learned potential PET-MAD, 2 runs (57 to 69 atoms): 48 to 60 s each on 16 vCPUs (AMD EPYC).", "r²SCAN+rVV10 relaxation in our DFT code, 2 runs (57 to 69 atoms): 229 to 271 s each on 16 vCPUs (AMD EPYC, Intel Xeon).", "r²SCAN+rVV10 single point in our DFT code (57 atoms): 97 s on 16 vCPUs (AMD EPYC).", "r²SCAN+rVV10 single points on the whole and its two parts in our DFT code, 2 runs (57 to 69 atoms): 336 to 397 s each on 16 vCPUs (Intel Xeon).", "r²SCAN+rVV10 single point in our DFT code (69 atoms): 76 s on 60 vCPUs (AMD EPYC).", "single point in r²SCAN+rVV10, in our DFT code (36 atoms): 45 s on 8 vCPUs (AMD EPYC).", "single point in r²SCAN+rVV10, in our DFT code (48 atoms): 38 s on 16 vCPUs (AMD EPYC)."]}